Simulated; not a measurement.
{"series": "Crystals of M(phen)(acac)2 (phen is c1cnc2c(c1)ccc1cccnc12; acac is CC(=O)C=C(C)[O-])", "what_changes": "the metal M, or the crystal's form", "about": "These values are gathered from the members' own records, and the series may have further members that aren't given here. A pair of members is compared in the methods that have both. The methods disagree on it if two put it in opposite orders, each by more than any stated margin, and it's otherwise too close to tell if one is within that margin. Signs are counted likewise. A percentage is null where the mean size is within the margin. Agreement between methods doesn't show that they're right.", "quantities": [{"quantity": "the static energy of sublimation, in kJ/mol", "methods_and_checks": ["Plane-wave PAW DFT in VASP 6.6.1, at 520 eV, without spin–orbit coupling. rev-vdW-DF2 relaxed the crystal, with its cell and in its starting symmetry unless a mode at Γ proved clearly unstable, and the free molecule. r²SCAN-D4, r²SCAN+rVV10 and, in all but the dearest crystals, PBE0-D4 are single points on those structures. The compound is taken to stay this crystal and to evaporate whole: melting, other crystal forms, the loss of a ligand and decomposition weren't calculated, so a value doesn't show that it can be sublimed. In a check against measurements, rev-vdW-DF2 met our marks for enthalpies and temperatures, but missed our mark for changes between like compounds. They're mostly halides, carbonyls, cyclopentadienyls and β-diketonates, with no amide or alkoxide. Some vibrations, single points and gases' shapes were redone after its first scores. On 69 measured crystals the enthalpy's mean error was 13% in rev-vdW-DF2, 13% in r²SCAN-D4, 19% in r²SCAN+rVV10 and 11% in PBE0-D4, with biases of +8%, +3%, +17% and +3%. Part of that is the measurements', as two of one compound differ by 13% on average, in the 39 that have several. In rev-vdW-DF2 the change between 92 like pairs was off by 14 kJ/mol (81% of its mean size), with the right sign in 40 of the 53 changes of 10 kJ/mol or more. On 29, the kelvins at which a measured pressure is reached were off by 8%, 12%, 8% and 12%, in that order of methods, and the pressures by a mean 1.0, 1.6, 1.0 and 1.7 powers of ten. For the 16 metal-organics, hypothetical packings included, log10 of the calculated pressure over the measured one averaged +1.2, +1.9, +0.1 and +2.4, and 9 M(acac)3's entropies of sublimation were 12 to 20% too high, which r²SCAN+rVV10's high enthalpies offset. Hypothetical packings were off by 24% in 25 enthalpies and 15% in 6 temperatures, in rev-vdW-DF2. The worst temperature, ZrBr4's, was off by -44%."], "members": [{"member": "Co(phen)(acac)2 in Pbcn, COD 2232895", "rev-vdW-DF2": 173.5, "r²SCAN-D4": 174.0, "r²SCAN+rVV10": 192.1, "PBE0-D4": 176.9}, {"member": "Zn(phen)(acac)2 in Pbcn, COD 2016494", "rev-vdW-DF2": 193.8, "r²SCAN-D4": 186.6, "r²SCAN+rVV10": 204.4, "PBE0-D4": 182.7}], "agreement": {"margin": 2.0, "all methods": {"on_each_member's_sign": {"agree": 2, "disagree": 0}, "on_each_pair's_order": {"agree": 1, "disagree": 0}}, "r²SCAN-D4 against rev-vdW-DF2": {"on_each_member's_sign": {"agree": 2, "disagree": 0}, "on_each_pair's_order": {"agree": 1, "disagree": 0}, "mean_difference": -3.35, "mean_absolute_difference_as_percent_of_the_mean_size": 2.1, "mean_absolute_difference_in_changes_between_members_as_percent_of_their_mean_size": 37.9}, "r²SCAN+rVV10 against rev-vdW-DF2": {"on_each_member's_sign": {"agree": 2, "disagree": 0}, "on_each_pair's_order": {"agree": 1, "disagree": 0}, "mean_difference": 14.6, "mean_absolute_difference_as_percent_of_the_mean_size": 7.9, "mean_absolute_difference_in_changes_between_members_as_percent_of_their_mean_size": 39.4}, "PBE0-D4 against rev-vdW-DF2": {"on_each_member's_sign": {"agree": 2, "disagree": 0}, "on_each_pair's_order": {"agree": 1, "disagree": 0}, "mean_difference": -3.85, "mean_absolute_difference_as_percent_of_the_mean_size": 3.9, "mean_absolute_difference_in_changes_between_members_as_percent_of_their_mean_size": 71.4}}}]}